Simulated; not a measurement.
{"formula": "PtV3O9", "space_group": "C2/c", "property": "band gap", "method": {"name": "HSE06, without phonons or spin–orbit coupling", "program": "dft", "known_error": "In our tests HSE06 and r²SCAN disagreed on which magnets are half-metals, as on Co₂MnSi and Co₂FeSi, and we have no test of one spin's gap against measurement."}, "notes": ["HSE06 exaggerates a metal's splitting of the spins, and can make a half-metal of one that really has no such gap, or no moments.", "The calculation keeps the crystal's symmetry, so it could miss a gap that needs orbitals or charges to order, or atoms to pair.", "Spin–orbit coupling, which is left out, can open a gap in a partly filled 4d or 5d shell.", "The remaining notes are on the crystal's structure and ground state.", "Without a U, r²SCAN can turn an insulating oxide or halide with moments into a metal.", "r²SCAN can give a metal moments that are too large, or that the real one lacks, and can choose the wrong order."], "caution": "The crystal's structure or ground state is in some doubt; see the notes after the results.", "values": {"band_gap_eV": 0.0, "gap_of_one_spin_eV": 2.83, "sizes_of_the_largest_moments_within_atomic_spheres_μB": {"V": 0.26, "Pt": 0.2}}, "structure": {"cell": {"a": 13.905, "b": 7.009, "c": 9.99, "beta": 126.4}, "sites": [["Pt", "4c", 0.25, 0.25, 0], ["V", "4e", 0, 0.4775, 0.25], ["V", "8f", 0.1231, 0.1014, 0.1844], ["O", "4a", 0, 0, 0], ["O", "8f", 0.0761, 0.3291, 0.2015], ["O", "8f", 0.0977, 0.3865, 0.9173], ["O", "8f", 0.1576, 0.035, 0.8458], ["O", "8f", 0.2391, 0.1263, 0.1745]], "relaxed_in": "r²SCAN", "starting_structure": "a calculated one from the Alexandria database"}, "ground_state": {"method": "r²SCAN", "program": "dft", "energy_above_hull_meV_per_atom": 55, "band_gap_eV": 0.0, "band_gap_with_spin_orbit_eV": 0.0, "magnetic_order": "ferromagnetic", "kind_of_order_is_decided_in_this_method": false}, "notes_on_the_results": {"notes": ["It is a half-metal in HSE06: the minority spin has a gap of 2.83 eV, with the Fermi level about 2.4 eV above the gap's lower edge.", "In r²SCAN it isn't a half-metal.", "The remaining notes are on the crystal's structure and ground state.", "The search of magnetic orders also led to another form, with space group P-1 and 16.03 Å³ per atom, which is 14 meV per atom lower, and which the energy above the hull doesn't count.", "The magnetic order is undecided, since the lowest states are too close to rank with confidence.", "The ground state's Fermi level lies about 0.8 eV above a gap of about 0.8 eV, with 2 electrons between them for every 26 atoms."]}, "run_times": {"this_property": ["HSE06 single point with band energies (26 atoms, 45 k-points, bands at 13 k-points, spin-polarised): 2.0 min on 16 vCPUs (AMD EPYC).", "HSE06 single point with band energies (26 atoms, 45 k-points, bands at 13 k-points, spin-polarised): 84 s on 32 vCPUs (AMD EPYC).", "PBEsol+U single point, 6 runs (26 atoms, 2×2×2 k-mesh, spin-polarised): 13 to 16 s each on 4 vCPUs (AMD EPYC), summing to 89 s.", "PBEsol+U search for the lowest filling of the orbitals (26 atoms, 2×2×2 k-mesh, spin-polarised, light settings): 2.5 min on 4 vCPUs (AMD EPYC).", "Together these used 93 vCPU-minutes."]}}